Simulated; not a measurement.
{"formula": "KMnInCl4", "space_group": "P2_1/m", "property": "relaxed structure and formation energy", "method": {"name": "r²SCAN+U+rVV10 (U = 1.7 eV on Mn)", "program": "dft", "known_error": "On oxides and halides with a U in our tests, it missed measured formation enthalpies by 0.03 eV per atom and volumes by 2% on average. Its competing phases and elements may have used any of our builds. Put on one zero, their energies agreed within 0.13 meV per atom in nine of ten, but about one magnetic run in fifty ended in another state."}, "notes": ["A learned potential took the relaxation's first steps, and DFT finished it. No distortion of lower symmetry was looked for, except any that an order of spins or orbitals brings, so the crystal may be unstable against one.", "The hull is built from a list of measured and predicted phases of these elements, in the same method. Most of those were relaxed by a learned potential and then loosely by DFT, which in a few left the potential's cell as it was.", "The energies of the metals with a U, and of O₂, F₂ and Cl₂, each have a shift that is fitted to measured formation enthalpies.", "A label such as Cl1 counts that element's sites, in the structure's order.", "The formation energy is relative to bcc K, Mn's fitted energy, fcc In and Cl₂'s fitted energy.", "Our list of phases has no other structure of this formula, so none was compared.", "Its gap is called direct or indirect in the zone of the magnetic cell, which is twice as large as the crystal's primitive cell and folds its bands.", "In our tests on five chlorides and bromides, the gap in r²SCAN with a U was up to 1.5 eV too narrow.", "r²SCAN+U+rVV10 can choose the wrong magnetic order, or give one to a crystal that really has none."], "values": {"formation_energy_eV_per_atom": -1.564, "energy_above_hull_meV_per_atom": 80, "band_gap_eV": 3.8, "gap_is_direct": false, "least_direct_gap_eV": 3.89, "density_g_per_cm3": 2.89, "volume_Å3_per_atom": 28.77, "magnetic_order": "antiferromagnetic", "kind_of_order_is_decided_in_this_method": true, "net_moment_μB_per_formula_unit": 0.0, "dimensions_of_bonding": 3, "is_polar": false, "nearest_neighbours_Å": {"Mn–Cl": 2.34, "In–Cl": 3.07, "K–Cl": 3.12}, "neighbours": {"K": "8 Cl (6 at 3.12 to 3.22 and 2 at 3.72 Å) [1 more Cl at 4.16 Å]", "Mn": "4 Cl (1 at 2.34, 1 at 2.35 and 2 at 2.36 Å) [MnCl₄ tetrahedron, angles 98 to 114°]", "In": "8 Cl at 3.07 to 3.63 Å", "Cl1": "1 Mn at 2.34 Å, 3 In (1 at 3.07 and 2 at 3.63 Å) and 1 K at 3.12 Å", "Cl2": "1 Mn at 2.35 Å, 3 K (1 at 3.16 and 2 at 3.72 Å) and 1 In at 3.23 Å", "Cl3": "1 Mn at 2.36 Å, 2 K at 3.16 and 3.22 Å and 2 In at 3.20 and 3.36 Å"}, "shortest_distances_of_other_pairs_Å": {"K–Mn": 3.76, "Mn–In": 3.84}, "lowest_mixture_of_other_formulas": [{"formula": "KMnCl3", "space_group": "Pnma", "share_of_atoms": 0.714, "formation_energy_eV_per_atom": -1.919, "structure_is_from": "the Materials Project"}, {"formula": "In7Cl9", "space_group": "Pa-3", "share_of_atoms": 0.254, "formation_energy_eV_per_atom": -1.074, "structure_is_from": "the Materials Project"}, {"formula": "In", "share_of_atoms": 0.032}], "energy_above_that_mixture_meV_per_atom": 80}, "structure": {"cell": {"a": 7.05, "b": 6.963, "c": 8.68, "beta": 109.01}, "sites": [["K", "2e", 0.2152, 0.25, 0.0486], ["Mn", "2e", 0.7794, 0.25, 0.2087], ["In", "2e", 0.2751, 0.25, 0.5642], ["Cl", "2e", 0.5745, 0.25, 0.374], ["Cl", "2e", 0.5936, 0.25, 0.9288], ["Cl", "4f", -0.0129, 0.4949, 0.7369]], "relaxed_in": "r²SCAN+U+rVV10 (U = 1.7 eV on Mn)", "before_relaxation": {"source": "a calculated one from the Alexandria database", "space_group": "P2_1/m", "cell": {"a": 7.372, "b": 7.292, "c": 8.706, "beta": 108.05}, "sites": [["K", "2e", 0.2137, 0.25, 0.0597], ["Mn", "2e", 0.7589, 0.25, 0.1981], ["In", "2e", 0.2657, 0.25, 0.5755], ["Cl", "2e", 0.5706, 0.25, 0.3694], ["Cl", "2e", 0.5737, 0.25, 0.9247], ["Cl", "4f", 0.0245, 0.5014, 0.7491]]}}, "notes_on_the_results": {"notes": ["The lowest orders that were compared lie within 1 meV per magnetic atom of each other, so in this method the crystal would order only below about 10 K, if at all, unless other pairs of spins couple more strongly.", "Through its 4 Cl, Mn shares edges with 3 In, and corners with 2 In. Through its 8 Cl, In shares edges with 3 Mn and 4 In, and corners with 2 Mn and 2 In. That count leaves out K.", "Occupations of the d shells' natural orbitals, out of 1 for each spin, with U = 1.7 eV on Mn: Mn, majority 1.00 × 2, 0.99 × 3 and minority 0.09, 0.08, 0.07, 0.04 × 2."]}, "run_times": {"relaxation_and_ground_state": ["The learned potential PET-OMat, first guess at the structure, which DFT may not use (14 atoms): 12 s on 4 vCPUs (Intel Xeon).", "r²SCAN+U+rVV10 single point, 6 runs (14 atoms, spin-polarised): from 13 s (24 k-points, light settings) to 22 s (24 k-points) on 4 vCPUs (AMD EPYC), summing to 1.7 min.", "r²SCAN+U+rVV10 single point, 8 runs (28 atoms, 12 k-points, spin-polarised, light settings): 7 to 10 s each on 16 vCPUs, summing to 70 s.", "r²SCAN+U+rVV10 relaxation, 5 runs (spin-polarised): from 12 s (14 atoms, 24 k-points, 2 steps) to 42 s (28 atoms, 48 k-points, 2 steps) on 16 vCPUs (AMD EPYC), summing to 1.7 min.", "r²SCAN+U+rVV10 single point with band energies, 3 runs (28 atoms, 48 k-points, spin-polarised): from 44 s (bands at 15 k-points) to 1.9 min (bands at 78 k-points) on 16 vCPUs, summing to 3.5 min.", "Together these used 1.8 vCPU-hours."]}}